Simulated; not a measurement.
{"title": "Diffusion of Li through ZrSi₂, by Si vacancies", "series": ["Guests in ZrSi₂, on the Si site", "Li in silicides, on a non-metal's site"], "method": "Plane-wave PAW DFT in our DFT code, in a neutral periodic cell of the ideal crystal, of fixed size, at 0 K, with no zero-point energy or spin–orbit coupling. The learned potential PET-MAD-S 1.6 proposed starting structures, and gives none of the values. r²SCAN relaxed them with quicker settings: a 2×2×2 k-mesh, a smearing of 0.2 eV, coarser grids, larger cores for a host's late metals, and plane waves that fade out around 390 eV. r²SCAN's energies are single points at those structures, on a 5×5×5 mesh (interpolated from a coarser one) with that cutoff at 390 eV and a search for lower electronic and magnetic states, and are extrapolated from a smearing of 0.1 eV to none. PBEsol, RPBE and optB86b-vdW gave single points on the coarse mesh, with spin only where r²SCAN has moments and with those structures stretched to each one's own lattice, and take r²SCAN's correction for the mesh.", "search": "The potential found 37 forms and tried 136 paths between them. r²SCAN then made 29 relaxations, screened the saddles that could matter by single points, and made 20 climbing-image elastic bands, from bent starts. No saddle's vibrations were calculated. The search allows one vacancy, within 5.1 Å of the guest, and at most one host atom on a wrong site, so it leaves out clusters of vacancies. This is diffusion through the perfect lattice, while in a real film grain boundaries are often much faster.", "definitions": "The migration barrier is the highest saddle of the lowest path found on which the guest can travel without end, over the defect's lowest form. The pair has to travel as a whole, so the vacancy must also get round the guest, or leave it and come back. A binding energy is positive where the two attract. The activation energies are the highest saddle over the lone guest on its site, with and without the cost of making the vacancy, and hold at low temperature while few guests are paired. But where a vacancy costs less than the binding energy, most guests on these sites are paired in equilibrium, so the one with equilibrium vacancies counts from the pair, and equals the migration barrier. Clusters aren't allowed for. A guest that prefers another sort of site has to pay that difference too. A removed host atom goes to a reservoir at either of two limits. Each is where the host meets that pure element (hexagonal close-packed Zr; diamond-cubic Si) or, if that comes first, where the other element's vacancies cost nothing. Each method has its own limits, which are named as in r²SCAN. These are outer bounds, which ignore antisites, the host's other compounds and any that the guest would form. A relaxation volume is by how much the defect would swell the crystal at a fixed shape (which the bulk modulus also assumes), and directions are on the conventional cell's three axes.", "known_errors": "Against measurements, the main method's activation energies with equilibrium vacancies, taken at a pure element's chemical potential or midway between the two and not at these records' narrower limits, were 51% off on average (2.25 eV, and at worst 101% too high, for Mo in MoSi₂) for 10 cases in TiC, ZrC, NbC, NiAl, MoSi₂, TiSi₂, CoSi₂ and TiN, and 9 were too high. That misses our mark for the values. The other functionals erred alike. The cell's size and the search's limits explain a part. The rest, which wasn't tested, is probably that real samples are off stoichiometry, and diffuse by clusters of defects or along boundaries. So diffusion in a real film may be many decades faster. The barrier wasn't checked apart from the other terms. In tests, a final mesh 1.6 times as dense moved 9 barriers by 0.01 eV on average (0.4% of their size, and 0.03 eV at most), and 21 vacancies' formation energies by 0.03 eV on average (1.4% of their size, and 0.13 eV at most). Cells of twice the size moved 14 barriers by 0.09 eV on average (3.0% of their size, and 0.39 eV at most), and 12 vacancies' formation energies by 0.07 eV on average (2.3% of their size, and 0.29 eV at most). VASP in our DFT code's place moved 7 barriers by 0.01 eV on average (0.3% of their size, and 0.02 eV at most), and 4 vacancies' formation energies by 0.01 eV on average (0.3% of their size, and 0.02 eV at most). The search can miss a lower path or form. Of 53 routes that a test searched again, twice as hard and with other potentials, 4 ended with a saddle or a resting form over 0.1 eV lower, and 2 with one that much higher, by up to 23% of the barrier. Binding energies are less sure in proportion. The denser mesh moved 7 of them by 0.03 eV on average (9% of their size, and 0.06 eV at most), and the larger cells moved 10 by 0.04 eV (10%, and 0.14 eV at most).", "host": {"name": "ZrSi₂", "structure": "ZrSi₂ type (C49)", "space_group": "Cmcm (63)", "r²SCAN lattice constants, Å": [3.688, 14.868, 3.666], "r²SCAN bulk modulus, GPa": 133, "supercell": "120 sites, at least 13.93 Å from their images", "formation energy, eV per atom": {"r²SCAN": -0.66, "PBEsol": -0.76, "RPBE": -0.63, "optB86b-vdW": -0.67}, "r²SCAN mean Bader charges, e": {"Zr": 1.44, "Si": -0.72}, "r²SCAN chemical potentials, in eV from the pure elements'": {"Zr-rich (where Si vacancies cost nothing)": {"Zr": -0.4, "Si": -0.79}, "Si-rich": {"Zr": -1.99, "Si": 0.0}}}, "values": {"migration barrier, eV": {"r²SCAN": 1.14, "PBEsol": 1.11, "RPBE": 1.07, "optB86b-vdW": 1.05}, "vacancy's formation energy, eV": {"against pure Si": {"r²SCAN": 0.79, "PBEsol": 1.18, "RPBE": 0.83, "optB86b-vdW": 1.02}, "Zr-rich (where Si vacancies cost nothing)": {"r²SCAN": 0.0, "PBEsol": 0.04, "RPBE": 0.0, "optB86b-vdW": 0.02}, "Si-rich": {"r²SCAN": 0.79, "PBEsol": 1.18, "RPBE": 0.83, "optB86b-vdW": 1.02}}, "activation energy with equilibrium vacancies, eV": {"Zr-rich (where Si vacancies cost nothing)": {"r²SCAN": 1.44, "PBEsol": 1.37, "RPBE": 1.27, "optB86b-vdW": 1.25}, "Si-rich": {"r²SCAN": 2.23, "PBEsol": 2.51, "RPBE": 2.1, "optB86b-vdW": 2.26}}, "binding energy of the lowest pair, eV": {"r²SCAN": -0.3, "PBEsol": -0.22, "RPBE": -0.2, "optB86b-vdW": -0.19}, "activation energy at a fixed concentration of vacancies, eV": {"r²SCAN": 1.44, "PBEsol": 1.33, "RPBE": 1.27, "optB86b-vdW": 1.24}, "the path's highest hop that moves the guest": {"in which": "the guest moves 2.88 Å and an atom of Si moves 1.77 Å", "its top over the lowest pair, eV": {"r²SCAN": 0.82, "PBEsol": 0.96, "RPBE": 0.83, "optB86b-vdW": 0.9}}, "directions": "That barrier is for travel along [0 0 1] or any equivalent. A vacancy that goes further than 5.1 Å from the guest wasn't tried, and might open more directions at that barrier.", "migration barrier within the (0 1 0) plane or any equivalent (an upper bound), eV": {"r²SCAN": 1.17, "PBEsol": 1.18, "RPBE": 1.12, "optB86b-vdW": 1.12}, "migration barrier in all three dimensions (an upper bound), eV": {"r²SCAN": 1.82, "PBEsol": 1.81, "RPBE": 1.74, "optB86b-vdW": 1.8}, "agreement": "r²SCAN, PBEsol, RPBE and optB86b-vdW put the migration barrier from 1.05 to 1.14 eV, a spread of 8% of r²SCAN's value."}, "rates": {"about": "Each is log₁₀ of a rate in s⁻¹, as ν exp(−E/kT) with that functional's energy. ν is 4.4 THz, the frequency in a sine-shaped well of the limiting hop's r²SCAN height, length and mass. That leaves out the entropy and the number of equivalent hops, which can add two or more decades, and an error of 0.1 eV is 0.75 decades at 400 °C.", "one pair's passages over the highest saddle": {"100 °C": {"r²SCAN": -2.8, "PBEsol": -2.4, "RPBE": -1.8, "optB86b-vdW": -1.5}, "400 °C": {"r²SCAN": 4.1, "PBEsol": 4.3, "RPBE": 4.6, "optB86b-vdW": 4.8}, "800 °C": {"r²SCAN": 7.3, "PBEsol": 7.4, "RPBE": 7.6, "optB86b-vdW": 7.7}}}, "the lowest form, in r²SCAN": {"form": "The guest is on a site of Si, 0.01 Å from its centre. Empty site: Si (5.1 Å from the guest).", "guest's nearest atoms' distances, Å": {"Si": [2.6, 2.62, 2.62, 2.64, 3.33, 3.34, 3.35], "Zr": [2.9, 2.9, 2.9, 2.91]}, "guest's Bader charge, e": 0.83, "guest's Bader volume, Å³": 3.3, "guest's moment, μB": 0.0, "relaxation volume, Å³": -3.1, "atoms around the guest (x y z from it, Å)": "Si 1.85 0.00 -1.82; Si -1.86 0.00 1.84; Si -1.87 -0.01 -1.83; Si 1.88 0.03 1.85; Zr -0.01 -2.18 1.92; Zr 1.91 2.18 -0.01; Zr -0.01 -2.18 -1.91; Zr -1.92 2.18 0.01; Si 1.78 -2.82 0.01; Si 0.00 2.82 -1.79; Si -1.81 -2.82 -0.01; Si 0.04 2.86 1.81"}, "the highest saddle, in r²SCAN": {"on a hop in which": "an atom of Si moves 2.57 Å", "that atom's nearest atoms' distances, Å": {"Si": [2.59, 2.7, 3.1, 3.21], "Li": [2.6], "Zr": [2.65, 2.66, 3.37]}, "guest's nearest atoms' distances, Å": {"Si": [2.42, 2.42, 2.6], "Zr": [2.73, 2.73, 2.76, 2.76]}, "guest's Bader charge, e": 0.81, "guest's Bader volume, Å³": 3.0, "guest's moment, μB": 0.0, "relaxation volume, Å³": 0.1, "atoms around the guest (x y z from it, Å)": "Si -0.01 1.66 -1.76; Si -0.01 1.67 1.75; Si 0.61 -2.41 0.78; Zr 1.87 -0.49 -1.92; Zr -1.91 -0.48 1.89; Zr 1.91 -0.40 1.94; Zr -1.92 -0.47 -1.93; Si -0.01 -2.59 -1.84; Si -1.85 -2.59 0.00; Zr 1.84 2.65 -0.01; Zr -1.86 2.64 -0.01"}, "path": {"about": "Energies here are r²SCAN's with the quicker settings, over form A, which is the lowest with the final ones. These hops can be repeated without end, and each round advances the guest by 3.67 Å along [0 0 1] on average.", "forms": {"A": {"energy, eV": 0.0, "form": "The guest is on a site of Si, 0.01 Å from its centre. Empty site: Si (5.1 Å from the guest)."}, "B": {"energy, eV": 0.12, "form": "The guest is on a site of Si, 0.01 Å from its centre. Empty site: Si (4.5 Å from the guest)."}, "C": {"energy, eV": 0.37, "form": "The guest lies off the sites, 0.72 Å from the nearest. Empty sites: Si (0.7 Å from the guest), Si (2.9 Å from the guest)."}, "D": {"energy, eV": 0.54, "form": "The guest is on a site of Si, 0.6 Å from its centre. Empty site: Si (3.0 Å from the guest)."}}, "hops": [{"from": "B", "to": "C", "in which": "the guest moves 2.88 Å and an atom of Si moves 1.77 Å", "top, eV": 0.83}, {"from": "C", "to": "D", "in which": "an atom of Si moves 2.57 Å", "top, eV": 1.12}, {"from": "D", "to": "C", "in which": "an atom of Si moves 2.57 Å", "top, eV": 1.12}, {"from": "C", "to": "B", "in which": "the guest moves 2.88 Å and an atom of Si moves 1.77 Å", "top, eV": 0.83}]}, "run_times": ["r²SCAN relaxation of the perfect supercell, in our DFT code (120 atoms): 83 s on 16 vCPUs (AMD EPYC).", "r²SCAN single points at the full cutoff, on the fine mesh with a search for lower electronic states, and on the coarse mesh, in our DFT code, 11 runs (119 to 120 atoms): 26 to 37 s each on one H100.", "single points in PBEsol, RPBE, optB86b-vdW, in our DFT code, 4 runs (119 to 120 atoms): 9 to 41 s each on one H100.", "relaxations of a reference crystal or molecule in each functional, in our DFT code, 8 runs (2 to 8 atoms): 5 to 55 s each on 8 vCPUs (AMD EPYC).", "a search for forms and paths with the learned potential PET-MAD-S 1.6, which only proposes structures (119 atoms): 1,890 s on 8 vCPUs (AMD EPYC).", "a stretch of the search for the lowest path, which is many r²SCAN relaxations and elastic bands, in our DFT code (119 atoms): 354 s on one H100.", "a search for single sites' forms with the learned potential PET-MAD-S 1.6, which only proposes structures, 2 runs (119 to 120 atoms): 257 to 481 s each on 4 vCPUs (AMD EPYC, Intel Xeon).", "r²SCAN relaxations of one site, in our DFT code, 2 runs (119 to 120 atoms): 278 to 427 s each on 8 vCPUs (AMD EPYC, Intel Xeon Platinum 8488C)."]}